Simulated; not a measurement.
{"formula": "Ni2FeNbO6", "space_group": "R3", "property": "lattice thermal conductivity", "of": {"temperature_K": 600}, "method": {"name": "the phonons' Boltzmann equation with three-phonon, four-phonon and isotope scattering but none by spins, and wave-like tunnelling between branches, on forces from r²SCAN+U", "program": "The DFT code, phono3py 4.13 and FourPhonon 1.3, with our own scripts for the force constants", "known_error": "In our test of r²SCAN near 300 K on 7 crystals with such strongly damped phonons, it was typically a factor of 1.4 from the measured value, and mostly too low. None of those was a metal or a magnet, or held hydrogen."}, "notes": ["The crystal is taken as perfectly ordered, and any mixing of its elements on one kind of site, as in a solid solution, would usually lower the conductivity, and greatly if their masses differ widely.", "The conductivity is a mean over directions, for the perfect lattice as it is at 0 K, whether or not that survives to this temperature.", "The force constants were fitted to the forces in 70 randomly displaced supercells, with Born charges found by perturbation theory with PBEsol+U, on the crystal as relaxed in that, with a U of 3.5 eV on Fe and 6.2 eV on Ni.", "The forces are those of the antiferromagnetic state that was calculated, at 0 K. Heat that the spins carry is left out, and so is their scattering of phonons. That scattering would lower the lattice's part, above all where the spins are disordered. In our test at 300 K, MnF₂, MnO and MnTe, and NiO and Fe₂O₃ with a U, came out at 0.7 to 1.4 times their measured conductivities, but Cr₂O₃ at 3.4 times.", "The strongest bonds set the cubic forces' share, which says little of a loosely held atom.", "The carriers' medians are weighted by the heat that each mode carries, and that of the free path needn't be the product of the other two. These medians follow whichever modes still carry the heat, so more scattering can raise them.", "Branches are counted from the lowest at each wavevector.", "The phonons' mesh has 1,089 wavevectors, and a listed mode's share of the heat is that of all its equivalent wavevectors together. The modes nearest Γ also stand for the longer waves that the mesh misses, so their shares, and those of the lowest frequencies, depend on the mesh.", "Tunnelling between branches is in the conductivity, and is left out of the shares of the heat and of the medians.", "An element's sites are numbered in the order in which the structure lists them.", "The heat capacity and the diffusivity too are the vibrations' alone.", "Wavevectors q are in the reciprocal axes of the conventional cell.", "The remaining notes are on the crystal's structure and ground state.", "In our tests on oxides, the gap in r²SCAN with a U missed measured ones by 0.5 eV on average, and was about as often too wide as too narrow.", "r²SCAN+U can choose the wrong magnetic order, or give one to a crystal that really has none."], "caution": "Some of these results are doubtful; see the notes after them.", "values": {"conductivity_W_per_m_K": 4.2, "conductivity_by_axis_W_per_m_K": {"a": 4.2, "b": 4.2, "c": 4.2}, "isotopically_pure_conductivity_W_per_m_K": 4.2, "conductivity_in_100_nm_grains_W_per_m_K": 3.3, "conductivity_by_axis_within_one_100_nm_grain_W_per_m_K": {"a": 3.3, "b": 3.3, "c": 3.2}, "frequency_below_which_heat_is_carried_in_100_nm_grains_cm-1": {"50%": 93, "90%": 211}, "percent_of_heat_by_the_lowest_three_branches_in_100_nm_grains": 78, "lattice_thermal_diffusivity_mm2_per_s": 1.1, "isochoric_heat_capacity_MJ_per_m3_K": 3.68, "heat_carriers": {"median_free_path_nm": 18, "median_speed_km_per_s": 3.6, "median_lifetime_ps": 4.1, "percent_of_heat_capacity_that_carries_half_the_heat": 0.5}, "frequency_below_which_heat_is_carried_cm-1": {"50%": 75, "90%": 198}, "percent_of_heat_by_frequency_cm-1": {"0 to 50": 20, "50 to 75": 33, "75 to 100": 13, "100 to 125": 13, "125 to 150": 6, "150 to 175": 3, "175 to 200": 3, "200 to 225": 4, "225 to 250": 1, "over 250": 4}, "percent_of_heat_by_branch": {"1": 22, "2": 31, "3": 31, "4": 2, "5": 1, "6": 2, "7 to 30": 12}, "modes_that_carry_the_most_heat": [{"branch": 3, "at": "q = (1/11, 0, 0)", "equivalent_wavevectors": 6, "frequency_cm-1": 51, "speed_km_per_s": 7.2, "lifetime_ps": 17, "percent_of_heat": 9.0}, {"branch": 3, "at": "q = (0, 0, 1/3)", "equivalent_wavevectors": 2, "frequency_cm-1": 56, "speed_km_per_s": 6.9, "lifetime_ps": 24, "percent_of_heat": 5.0}, {"branch": 2, "at": "q = (1/11, 0, 1/3)", "equivalent_wavevectors": 6, "frequency_cm-1": 39, "speed_km_per_s": 3.6, "lifetime_ps": 26, "percent_of_heat": 3.5}, {"branch": 2, "at": "q = (0, 1/11, 1/3)", "equivalent_wavevectors": 6, "frequency_cm-1": 40, "speed_km_per_s": 3.7, "lifetime_ps": 23, "percent_of_heat": 3.1}, {"branch": 1, "at": "q = (1/11, 0, 0)", "equivalent_wavevectors": 6, "frequency_cm-1": 26, "speed_km_per_s": 3.8, "lifetime_ps": 21, "percent_of_heat": 3.1}, {"branch": 2, "at": "q = (1/11, 0, 0)", "equivalent_wavevectors": 6, "frequency_cm-1": 26, "speed_km_per_s": 3.8, "lifetime_ps": 21, "percent_of_heat": 3.0}, {"branch": 3, "at": "q = (1/11, 0, 1/3)", "equivalent_wavevectors": 6, "frequency_cm-1": 75, "speed_km_per_s": 6.9, "lifetime_ps": 5.2, "percent_of_heat": 2.5}, {"branch": 1, "at": "q = (0, 1/11, 1/3)", "equivalent_wavevectors": 6, "frequency_cm-1": 39, "speed_km_per_s": 3.6, "lifetime_ps": 17, "percent_of_heat": 2.3}], "heat_capacity_weighted_anharmonic_linewidth_percent_of_frequency": 4.7, "cubic_forces_at_classical_thermal_displacements_percent_of_harmonic": 22, "four_phonon_percent_of_heat_carrying_phonons_scattering": 9, "tunnelling_percent_of_conductivity": 16}, "structure": {"cell": {"a": 5.095, "c": 13.968}, "sites": [["Ni", "3a", 0, 0, 0], ["Ni", "3a", 0, 0, 0.4974], ["Fe", "3a", 0, 0, 0.7064], ["Nb", "3a", 0, 0, 0.2034], ["O", "9b", 0.0309, 0.3474, 0.2659], ["O", "9b", 0.0356, 0.6787, 0.7671]], "relaxed_in": "r²SCAN+U (U = 2.4 eV on Ni and 2.5 eV on Fe)", "starting_structure": "a calculated one from the Alexandria database"}, "ground_state": {"method": "r²SCAN+U", "program": "dft", "energy_above_hull_meV_per_atom": 39, "magnetic_order": "antiferromagnetic"}, "notes_on_the_results": {"notes": ["The conductivity would be 8% higher without four-phonon scattering, and unchanged in the relaxation-time approximation.", "Our own correction for the longest sound waves, which phono3py's mesh samples poorly, gives 13% of the conductivity.", "The grains' walls are taken to scatter every phonon. The conductivity in grains includes 0.66 W/(m K) of tunnelling, which was calculated again with the walls' scattering added to the modes' widths. The values by axis within one grain include tunnelling.", "Tunnelling isn't calculated again for the mean values without four-phonon scattering and with one isotope of each element, but is held at 0.66 W/(m K).", "By the fitted force constants, the lowest optical mode at Γ is 172 cm⁻¹, moving the atoms mostly along c, with 68% of its kinetic energy on Ni (58% on Ni2 and 10% on Ni1) and 26% on Nb; and the lowest mode of the waves that double the cell, at q = (0, 1/2, 1), is 115 cm⁻¹, with 39% of its kinetic energy on Nb, 27% on Ni (14% on Ni2 and 13% on Ni1), 18% on Fe and 15% on O. A mode can be low because its atoms are heavy, so these shares needn't show which atom is held most loosely.", "At 600 K its phonons are strongly damped. Heat then also shifts their frequencies, which is left out, and can change the value by a third or more.", "A separate calculation of its harmonic spectrum, by frozen waves, found no imaginary mode at its own wavevectors."]}, "run_times": {"this_property": ["Drawing of randomly displaced supercells: 2 s on 4 vCPUs (AMD EPYC).", "r²SCAN+U single point, 74 runs (spin-polarised): from 14 s (60 atoms, 6 k-points) to 63 s (100 atoms, 2×2×2 k-mesh) on 16 vCPUs, summing to 40 min.", "PBEsol+U single point (20 atoms, 49 k-points, spin-polarised): 14 s on 4 vCPUs (AMD EPYC).", "PBEsol+U single point (20 atoms, 242 k-points, spin-polarised): 12 s on 16 vCPUs (AMD EPYC).", "PBEsol+U relaxation (20 atoms, 49 k-points, spin-polarised, 5 steps): 8 s on 16 vCPUs (AMD EPYC).", "PBEsol+U single point with band energies, 2 runs (20 atoms, 242 k-points, spin-polarised): 21 s (bands at 38 k-points) and 25 s (bands at 47 k-points) on 16 vCPUs.", "PBEsol+U DFPT permittivity and Born charges with their ground state (20 atoms, 81 k-points, further k-points of its own for the field's response, spin-polarised): 32 s on 16 vCPUs (AMD EPYC).", "phono3py and FourPhonon, phonon Boltzmann transport with three-phonon scattering and randomly sampled four-phonon processes, after a fit of force constants to given forces (10 atoms, 1,089 three-phonon q-points): 4.4 min on 16 vCPUs (AMD EPYC).", "Together these used 12 vCPU-hours."]}}